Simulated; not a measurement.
{"formula": "SiC", "space_group": "F-43m", "property": "the elastic constants, and the bulk, shear and Young's moduli", "method": {"name": "small strains, starting from the crystal as relaxed in optB86b-vdW", "program": "VASP 6.6.1", "run_in": "optB86b-vdW", "as_run": ["VASP strained the relaxed crystal, in optB86b-vdW."], "in_general": "The cell is strained slightly along each independent direction, its atoms are relaxed, and the elastic constants are read from the stresses, in the ground state's own method and magnetic order. The moduli are Hill's means for a dense polycrystal at 0 K. They say how a perfect crystal gives at first, and nothing of when it yields or breaks. Our DFT code, VASP or ABINIT gives the forces and stresses, and our own scripts fit the constants to them. Outside our DFT code they also relax the atoms, and they correct VASP's stress for its cutoff."}, "notes": ["VASP strained the relaxed crystal, in optB86b-vdW."], "values": {"bulk_modulus_in_GPa": 215, "shear_modulus_in_GPa": 188, "Young's_modulus_in_GPa": 436}, "structure": {"cell": {"a": 4.374}, "sites": [["Si", "4a", 0, 0, 0], ["C", "4c", 0.25, 0.25, 0.25]], "relaxed_in": "optB86b-vdW", "starting_structure": "a measured one from the Crystallography Open Database"}, "notes_on_the_results": {"notes": ["Elastic constants in GPa (atoms relaxed under strains of about 1%): C₁₁ = 385, C₁₂ = 129, C₄₄ = 242.", "A polycrystal, by Hill's mean: bulk modulus 215 GPa, shear modulus 188 GPa, Young's modulus 436 GPa, Poisson's ratio 0.16."]}, "run_times": {"this_calculation": ["The learned potential PET-OMat, finite-difference Hessian to precondition DFT's relaxation, 2 runs (2 atoms): 8 to 9 s each on 4 vCPUs (AMD EPYC).", "VASP, optB86b-vdW relaxation in a fixed cell for the elastic constants, 2 runs (2 atoms, 10×10×10 k-mesh, 2 steps): 24 to 29 s each on 16 vCPUs.", "Together these used 15 vCPU-minutes."]}}